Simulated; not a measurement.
{"step": "NH2* + NH* → NH3* + N*", "face": "Rh(100)", "about": "Part of a network of reactions for the thermal atomic layer deposition of Rh on itself. The slab was cut from the crystal at rev-vdW-DF2's lattice (a = 3.811 Å), and is 7.6 Å thick, with its lowest 60% of atoms held. In rev-vdW-DF2 its surface energy is 14% above that of the lowest face that was tried, (111). In rev-vdW-DF2's tests of this slab with Cl, CO and an adatom, a finer k-mesh than the energies' moved an energy of adsorption by up to 0.01 eV (0.6%), a wider cell (where the site was the same) by 0.007 eV (0.4%), and more held layers by 0.02 eV (1.1%), where the percentages are of those energies' mean size.", "method": "Plane-wave PAW DFT in our DFT code. rev-vdW-DF2 made the structures and vibrations, from starts that learned potentials proposed, and r²SCAN+rVV10, optB88-vdW and RPBE are single points on those structures. optB88-vdW is close kin to rev-vdW-DF2, so their agreement shows little, and RPBE has no dispersion, so it binds large fragments too weakly. A star marks what is adsorbed. Each fragment is alone in its cell on a clean face, where a film that grows is crowded and rough. Energies are electronic, with no zero-point energy unless they say so. The slab is Rh80, with its lowest 48 atoms held, in a cell of 1.16 nm² by 22.5 Å, with a dipole correction. Its k-mesh is 2×2 shifted for structures and 3×3 for energies, which are extrapolated from a Gaussian smearing of 0.2 eV. Each energy had a search for lower electronic states. rev-vdW-DF2's also tested for a magnet, and the other methods have spin only where it found one. Wavenumbers are with the slab held still, so by the reduced mass the stretch of a bond to one of its atoms is too low, by up to about half where that atom is much the lighter. Reactants and products are each at their lowest found, and apart, from runs that aren't among those timed here. Atoms count as bonded within 1.22 times the sum of their covalent radii plus 0.1 Å, and hollows of different stacking aren't told apart.", "search": "The learned potential PET-MAD began 18 scans and 40 guesses with the bonds half made, and refined the lowest, which it also tried at 24 other places. Another learned potential climbed from 32 copies of the lowest tops. DFT tried 2 of the lowest paths, and a lower one may exist. Moves between sites and conformers are taken to be faster than the step. One calculator jumped between all these structures, which is the likely cause of any warning on its trajectory's energy.", "known_errors": ["Against 15 barriers of small molecules on Ru, Rh, Ir and NiAl, derived from measurements (three are those of functionals that match molecular beams, one of them RPBE), the mean absolute error was 0.41 eV (46% of the mean size) in rev-vdW-DF2, 0.50 (55%) in r²SCAN+rVV10, 0.35 (39%) in optB88-vdW and 0.16 (18%) in RPBE. On average rev-vdW-DF2 put the 7 from the gas 0.56 eV (77%) too low, the 5 splittings on the surface 0.29 eV (31%) too low and the 3 recombinations 0.28 eV (22%) too high. In rev-vdW-DF2, 29 differences between them of over 0.2 eV (0.87 on average) were 58% off, and 86% had the right sign. So rev-vdW-DF2 missed our pass mark (0.2 eV and 25%, with differences under 50% off and 85% right in sign). RPBE met it. Trends between faces are barely tested. No measured case had a halogen, a precursor or a large ligand, or was on Mo or a silicide.", "A random 162 steps were searched again on PET-MAD alone, about three times as hard and from another seed. In rev-vdW-DF2 its top was over 0.1 eV lower (about 14% of a typical barrier) in 24, and that much higher in 11. Only 10 of the lower ones were converged saddles that lead to the products, and those were at most 0.5 eV lower.", "As a test of the program alone, VASP made r²SCAN+rVV10 single points on the same structures for 1099 steps of smaller fragments without spin. Its barriers differed from our DFT code's by a mean 0.004 eV (0.6% of their mean size), and by at most 0.03."], "outcome": "The top is a saddle that was converged on DFT's forces, with a negative curvature along its mode. DFT relaxations from its two sides gave the structures before and after it. Those could stop at 0.05 eV/Å, so either may be a shelf and no true minimum.", "top_above_the_reactants_eV": {"rev-vdW-DF2": 1.6, "r²SCAN+rVV10": 1.74, "optB88-vdW": 1.61, "RPBE": 1.47, "range": "0.27 eV, 17% of their mean size (0.14 eV without RPBE)"}, "reaction_energy_eV": {"rev-vdW-DF2": 0.37, "r²SCAN+rVV10": 0.46, "optB88-vdW": 0.37, "RPBE": 0.19, "range": "0.27 eV, 78% of their mean size (0.09 eV without RPBE)", "signs": "agree"}, "rates": {"about": "By transition-state theory, at kT/h over the highest in free energy of the top and the two sides, with no tunnelling, diffusion or count of equivalent paths. Where two fragments meet, a constant is per site, and is to be multiplied by both coverages. The adsorbate's atoms vibrate harmonically on a rigid slab, with imaginary modes and those under 50 cm⁻¹ raised to that, which understates the entropy of what is loosely bound.", "°C": [200, 300, 400], "forward": {"rev-vdW-DF2_zero_point_change_to_the_top_eV": -0.14, "rev-vdW-DF2_prefactor_over_the_top_at_300_°C_per_s": "1.9e+13", "log10_rate_constant_per_s": {"rev-vdW-DF2": [-2.4, 0.4, 2.4], "r²SCAN+rVV10": [-3.8, -0.7, 1.4], "optB88-vdW": [-2.4, 0.4, 2.4], "RPBE": [-1.0, 1.6, 3.4], "range": [2.8, 2.3, 2.0], "range_without_RPBE": [1.4, 1.1, 1.0]}}, "backward": {"rev-vdW-DF2_zero_point_change_to_the_top_eV": -0.14, "rev-vdW-DF2_prefactor_over_the_top_at_300_°C_per_s": "4.6e+11", "log10_rate_constant_per_s": {"rev-vdW-DF2": [0.1, 2.1, 3.5], "r²SCAN+rVV10": [-0.4, 1.7, 3.2], "optB88-vdW": [0.0, 2.0, 3.5], "RPBE": [-0.4, 1.7, 3.2], "range": [0.5, 0.4, 0.3], "range_without_RPBE": [0.5, 0.4, 0.3]}}}, "in_rev-vdW-DF2": {"apart": {"NH2*": "N to 2 Rh", "NH*": "N to 4 Rh", "NH3*": "N to 1 Rh", "N*": "N to 4 Rh"}, "along_the_path": {"before": {"eV_against_the_top_on_the_structures_mesh": -0.29, "parting_N4–H5_Å": 1.03, "forming_N1–H5_Å": 2.58, "bonded": "N to 1 Rh; N to 4 Rh"}, "top": {"eV_against_the_top_on_the_structures_mesh": 0.0, "parting_N4–H5_Å": 1.18, "forming_N1–H5_Å": 1.47, "bonded": "N to 1 Rh; N to 4 Rh"}, "after": {"eV_against_the_top_on_the_structures_mesh": -0.99, "parting_N4–H5_Å": 2.58, "forming_N1–H5_Å": 1.03, "bonded": "N to 1 Rh; N to 4 Rh"}}, "at_the_top": {"bonds_to_the_slab_Å": {"N1–Rh(s)": [2.07], "N4–Rh(s)": [1.98, 2.07, 2.07, 2.35]}, "own_bonds_Å": {"N1–H2": 1.02, "N1–H3": 1.02, "N4–H5": 1.18}, "bader_charge_e": -0.72, "bader_charges_e": {"N1": -1.0, "H2": 0.36, "H3": 0.36, "N4": -0.91, "H5": 0.48}, "work_function_eV": {"clean": 5.37, "with_it": 5.02}, "d_band_centre_of_the_bonded_atoms_when_clean_eV": -1.69, "largest_move_of_a_slab_atom_Å": 0.18, "wavenumbers_cm-1": "1094i 95 230 319 331 402 423 639 715 745 1217 1466 1596 3345 3448", "structure_Å": "N1 0.00 0.00 2.21; H2 0.89 0.28 2.63; H3 -0.28 -0.89 2.63; N4 -1.51 1.51 0.98; H5 -1.02 1.02 1.94; Rh(s) 0.04 -0.04 0.14; Rh(s) -2.68 0.08 0.06; Rh(s) -2.76 2.76 0.09; Rh(s) -0.07 2.68 0.06"}}, "run_times": ["a search for a fragment's poses with the learned potential PET-MAD (83 atoms): 139 s on 16 vCPUs (Intel Xeon).", "a search for a step's saddles with the learned potential PET-MAD (85 atoms): 2,993 s on 16 vCPUs (AMD EPYC 9755).", "rev-vdW-DF2 search for a saddle and its ends in our DFT code, with the learned potential PET-MAD choosing the steps (85 atoms): 1,000 s on 16 vCPUs (Intel Xeon 6975P-C).", "rev-vdW-DF2 relaxation of a slab in our DFT code (80 atoms): 67 s on 16 vCPUs (Intel Xeon).", "rev-vdW-DF2 single point on a slab in our DFT code, with a search for lower electronic states, 3 runs (80 to 85 atoms): 26 to 868 s each on 16 vCPUs (AMD EPYC, AMD EPYC 9755).", "r²SCAN+rVV10 single point on a slab in our DFT code, with a search for lower electronic states, 2 runs (80 to 85 atoms): 309 to 427 s each on 16 vCPUs (AMD EPYC 9755, Intel Xeon).", "optB88-vdW single point on a slab in our DFT code, with a search for lower electronic states, 2 runs (80 to 85 atoms): 93 to 98 s each on 16 vCPUs (Intel Xeon, Intel Xeon 6975P-C).", "RPBE single point on a slab in our DFT code, with a search for lower electronic states, 2 runs (80 to 85 atoms): 41 to 87 s each on 16 vCPUs (AMD EPYC 9755, Intel Xeon).", "searches for saddles and their ends with a learned potential, and not DFT (85 atoms): 34 s on one shared H100.", "rev-vdW-DF2 force constants of an adsorbate by finite differences in our DFT code (85 atoms): 1,167 s on 16 vCPUs (AMD EPYC 9755)."]}